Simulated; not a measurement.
{"formula": "LiCu3ZrSe4", "space_group": "P-43m", "property": "effective masses", "method": {"name": "r²SCAN without spin–orbit coupling or phonons, as the bare bands' conductivity masses, averaged over each edge's carriers at 300 K", "program": "The DFT code and BoltzTraP2 26.3.1", "known_error": "In our tests against HSE06 with spin–orbit coupling, r²SCAN's mean masses were 8% off for the electrons of 12 semiconductors and 13% off for the holes of nine, which were mostly too light."}, "notes": ["The distance to the next band is the least at one k-point, among the states within 0.1 eV of the edge.", "The remaining notes are on the crystal's structure and ground state.", "r²SCAN puts Cu's and Ag's filled d levels too high, so such a compound's gap is typically 0.6 to 1.1 eV too narrow, and can close."], "caution": "Some of these results are doubtful; see the notes after them.", "structure": {"cell": {"a": 5.812}, "sites": [["Li", "1a", 0, 0, 0], ["Cu", "3c", 0, 0.5, 0.5], ["Zr", "1b", 0.5, 0.5, 0.5], ["Se", "4e", 0.2503, 0.2503, 0.2503]], "relaxed_in": "r²SCAN", "starting_structure": "a calculated one from the Open Quantum Materials Database"}, "values": {"electron_mass_mₑ": 0.99, "electron_density_of_states_mass_mₑ": 2.0, "effective_density_of_conduction_states_at_300_K_per_cm3": 7.3e+19, "conduction_bottom_at": "Γ", "distance_to_the_next_conduction_band_eV": 0.27, "hole_mass_mₑ": 1.1, "hole_density_of_states_mass_mₑ": 2.7, "effective_density_of_valence_states_at_300_K_per_cm3": 1.1e+20, "valence_top_at": "R", "distance_to_the_next_valence_band_eV": 0.0}, "ground_state": {"method": "r²SCAN", "program": "dft", "energy_above_hull_meV_per_atom": 29, "magnetic_order": "none"}, "notes_on_the_results": {"notes": ["Three bands meet at the valence top, to within 5 meV.", "HSE06 puts the conduction bottom at X, so the electrons' masses may differ from these."]}, "run_times": {"this_property": ["r²SCAN single point with band energies, 3 runs (9 atoms, 54 k-points): from 13 s (bands at 45 k-points) to 45 s (bands at 97 k-points) on 4 vCPUs, summing to 72 s.", "r²SCAN single point with band energies, 3 runs (9 atoms, 54 k-points): from 13 s (bands at 237 k-points) to 39 s (bands at 320 k-points) on 16 vCPUs (Intel Xeon), summing to 81 s.", "BoltzTraP2, band interpolation and Boltzmann transport (9 atoms, 7 bands, 366 irreducible k-points): 9 s on 4 vCPUs (AMD EPYC).", "Together these used 27 vCPU-minutes."]}}